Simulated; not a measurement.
{"formula": "CoZrF6", "space_group": "R-3m", "property": "relaxed structure and formation energy", "method": {"name": "r²SCAN+U (U = 2.3 eV on Co)", "program": "dft", "known_error": "On oxides and halides with a U in our tests, it missed measured formation enthalpies by 0.03 eV per atom and volumes by 1% on average. Its competing phases and elements may have used any of our builds. Put on one zero, their energies agreed within 0.13 meV per atom in nine of ten, but about one magnetic run in fifty ended in another state."}, "notes": ["A learned potential took the relaxation's first steps, and DFT finished it. No distortion of lower symmetry was looked for, except any that an order of spins or orbitals brings, so the crystal may be unstable against one.", "The hull is built from a list of measured and predicted phases of these elements, in the same method. Most of those were relaxed by a learned potential and then loosely by DFT, which in a few left the potential's cell as it was.", "The energies of the metals with a U, and of O₂, F₂ and Cl₂, each have a shift that is fitted to measured formation enthalpies.", "In our tests on fluorides of Cr and Co, the method favoured the metal's higher valence by about 0.2 eV per metal atom, which bears on the energy above the hull.", "The formation energy is relative to Co's fitted energy, ω-Zr (not its usual form) and F₂'s fitted energy.", "Its gap is called direct or indirect in the zone of the magnetic cell, which is twice as large as the crystal's primitive cell and folds its bands.", "In our tests on five chlorides and bromides, the gap in r²SCAN with a U was up to 1.5 eV too narrow. We have tested no fluoride, whose gap may be several eV too narrow.", "r²SCAN+U can choose the wrong magnetic order, or give one to a crystal that really has none.", "With a U, an order of the d orbitals can distort a crystal far more than it really does."], "caution": "Some of these results are doubtful; see the notes after them.", "structure": {"cell": {"a": 5.749, "c": 13.852}, "sites": [["Co", "3a", 0, 0, 0], ["Zr", "3b", 0, 0, 0.5], ["F", "18h", 0.165, 0.835, 0.5838]], "relaxed_in": "r²SCAN+U (U = 2.3 eV on Co)", "before_relaxation": {"source": "a measured one from the Crystallography Open Database", "space_group": "Fm-3m", "cell": {"a": 7.989}, "sites": [["Co", "4a", 0, 0, 0], ["Zr", "4b", 0.5, 0.5, 0.5], ["F", "24e", 0.252, 0, 0]]}}, "values": {"formation_energy_eV_per_atom": -3.402, "energy_above_hull_meV_per_atom": 23, "band_gap_eV": 3.95, "gap_is_direct": false, "least_direct_gap_eV": 4.05, "density_g_per_cm3": 3.32, "volume_Å3_per_atom": 16.52, "magnetic_order": "antiferromagnetic", "kind_of_order_is_decided_in_this_method": true, "net_moment_μB_per_formula_unit": 0.0, "dimensions_of_bonding": 3, "is_polar": false, "nearest_neighbours_Å": {"Zr–F": 2.01, "Co–F": 2.03}, "neighbours": {"Co": "6 F at 2.03 Å [CoF₆ octahedron]", "Zr": "6 F at 2.01 Å [ZrF₆ octahedron]", "F": "1 Zr at 2.01 Å and 1 Co at 2.03 Å (Zr–F–Co 179°)"}, "lowest_mixture_of_other_formulas": [{"formula": "ZrF4", "space_group": "P2_1/c", "share_of_atoms": 0.625, "formation_energy_eV_per_atom": -4.062, "structure_is_from": "the Materials Project"}, {"formula": "CoF2", "space_group": "P4_2/mnm", "share_of_atoms": 0.375, "formation_energy_eV_per_atom": -2.363, "structure_is_from": "the Materials Project"}], "energy_above_that_mixture_meV_per_atom": 23}, "measured": ["Measured at an unlisted temperature, in space group Fm-3m: a = 7.989 Å (Rodriguez et al., Journal of Physics Condensed Matter, 1990; COD 1008795). The relaxed volume is 3.7% larger. The relaxed crystal is less symmetric than the measured one: its cell's shape differs by strains of up to 1.1%, and its atoms are displaced by up to 0.02 Å.", "Measured on ZrCoF6 (R-3): volume 15.07 Å³/atom (diffraction)."], "notes_on_the_results": {"notes": ["The crystal's relaxation began in space group Fm-3m with 8 atoms in the primitive cell, and didn't keep that symmetry.", "Through its 6 F, Co shares corners with 6 Zr. Through its 6 F, Zr shares corners with 6 Co.", "Another structure of this formula, a measured one (COD 1008794) in space group R-3, lies 2 meV per atom below the crystal, which counts as a tie, and its volume is about 4% smaller.", "Occupations of the d shells' natural orbitals, out of 1 for each spin, with U = 2.3 eV on Co: Co, majority 1.00 × 3, 0.99 × 2 and minority 1.00 × 2, 0.08 × 2, 0.03.", "The electrons with a U may settle in several states, and this is the lowest that a search found in this cell. The orbitals with a U have less symmetry than the starting structure, and the atoms were free to follow."]}, "run_times": {"relaxation_and_ground_state": ["r²SCAN+U single point, 3 runs (8 atoms, 4×4×4 k-mesh, spin-polarised): 8 to 13 s each on 4 vCPUs (AMD EPYC), summing to 34 s.", "r²SCAN+U search for the lowest filling of the orbitals, 3 runs (spin-polarised, light settings): from 7 s (16 atoms, 15 k-points) to 25 s (8 atoms, 3×3×3 k-mesh) on 4 vCPUs (AMD EPYC), summing to 47 s.", "r²SCAN+U single point, 11 runs: from 5 s (8 atoms, 4×4×4 k-mesh, light settings) to 15 s (16 atoms, 32 k-points, spin-polarised, light settings) on 4 vCPUs (AMD EPYC), summing to 99 s.", "r²SCAN+U relaxation, 3 runs (8 atoms, 4×4×4 k-mesh, spin-polarised): from 10 s (5 steps) to 12 s (6 steps) on 4 vCPUs (AMD EPYC), summing to 34 s.", "r²SCAN+U relaxation, 3 runs (spin-polarised, 2 steps): from 7 s (8 atoms, 400 k-points) to 26 s (16 atoms, 200 k-points) on 16 vCPUs (AMD EPYC), summing to 41 s.", "r²SCAN+U single point with band energies, 2 runs (16 atoms, 200 k-points, spin-polarised): 22 s (bands at 90 k-points) and 23 s (bands at 50 k-points) on 16 vCPUs (AMD EPYC).", "Together these used 37 vCPU-minutes."]}}